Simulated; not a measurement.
{"formula": "NbMnCoRu", "space_group": "F-43m", "property": "Bader charges", "method": {"name": "r²SCAN, with Bader's analysis of the density", "program": "our DFT code", "known_error": "In our tests on over 100 crystals, our DFT code's and VASP's mean charges of an element differed by 0.01 e in the median, and by about 0.3 e at most, in perchlorates, where our DFT code's match a calculation with all the electrons."}, "notes": ["A Bader charge is not an oxidation state: in a salt it's usually smaller, and in an alloy it also counts how the atoms share the space.", "Our own script averages the atoms' charges, and gives any maximum of the density on a bond between two like atoms of a non-metal or metalloid to those atoms.", "Electrons between the atoms, as in an electride, count as an atom's unless the density has a maximum there.", "The remaining notes are on the crystal's structure and ground state.", "r²SCAN puts the magnetic metals Cr, Fe and Co too low in energy beside many of their compounds, so one that has been made can seem unstable, most of all where that element is among its competing phases.", "r²SCAN can give a metal moments that are too large, or that the real one lacks, and can choose the wrong order."], "values": {"mean_charges_e": {"Nb": 1.17, "Mn": 0.54, "Co": -0.5, "Ru": -1.21}, "mean_basin_volumes_Å3": {"Nb": 13.2, "Mn": 11.2, "Co": 13.6, "Ru": 18.5}}, "structure": {"cell": {"a": 6.093}, "sites": [["Nb", "4a", 0, 0, 0], ["Mn", "4b", 0.5, 0.5, 0.5], ["Co", "4c", 0.25, 0.25, 0.25], ["Ru", "4d", 0.75, 0.75, 0.75]], "relaxed_in": "r²SCAN", "starting_structure": "a calculated one from the Alexandria database"}, "ground_state": {"method": "r²SCAN", "program": "our DFT code", "energy_above_hull_meV_per_atom": 28, "magnetic_order": "ferromagnetic"}, "run_times": {"this_property": ["Our DFT code, r²SCAN single point with Bader charges (4 atoms, 16×16×16 k-mesh, spin-polarised): 69 s on 4 vCPUs (AMD EPYC)."]}}